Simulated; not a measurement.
{"formula": "AgRhO2", "space_group": "R-3m", "property": "Bader charges", "method": {"name": "r²SCAN, with Bader's analysis of the density", "program": "our DFT code", "known_error": "In our tests on over 100 crystals, our DFT code's and VASP's mean charges of an element differed by 0.01 e in the median, and by about 0.3 e at most, in perchlorates, where our DFT code's match a calculation with all the electrons."}, "notes": ["A Bader charge is not an oxidation state: in a salt it's usually smaller, and in an alloy it also counts how the atoms share the space.", "Our own script averages the atoms' charges, and gives any maximum of the density on a bond between two like atoms of a non-metal or metalloid to those atoms.", "The remaining notes are on the crystal's structure and ground state.", "r²SCAN puts Cu's and Ag's filled d levels too high, so such a compound's gap is typically 0.8 to 1.5 eV too narrow, and can close."], "structure": {"cell": {"a": 3.074, "c": 18.687}, "sites": [["Ag", "3a", 0, 0, 0], ["Rh", "3b", 0, 0, 0.5], ["O", "6c", 0, 0, 0.1126]], "relaxed_in": "r²SCAN", "starting_structure": "a calculated one from the Materials Project"}, "values": {"mean_charges_e": {"Ag": 0.51, "Rh": 1.38, "O": -0.94}, "mean_basin_volumes_Å3": {"Ag": 18.9, "Rh": 11.8, "O": 10.1}}, "ground_state": {"method": "r²SCAN", "program": "our DFT code", "energy_above_hull_meV_per_atom": 0, "magnetic_order": "none"}, "run_times": {"this_property": ["Our DFT code, r²SCAN single point with Bader charges (4 atoms, 800 k-points): 3 s on 4 vCPUs (AMD EPYC)."]}}